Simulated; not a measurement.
{"formula": "MgPd6Sb", "space_group": "P4/mmm", "property": "electric field gradients and quadrupole couplings", "method": {"name": "r²SCAN", "program": "our DFT code", "known_error": "In our tests on 74 crystals, 83 quadrupole couplings of various elements lay typically 10% from the measured ones, and within 25% four times in five, though small ones can be far off."}, "notes": ["The gradients are for atoms at rest. Vzz is the tensor's principal value of largest size. A coupling is the size of eQVzz/h, for the isotope's tabulated quadrupole moment Q (Stone, IAEA, INDC(NDS)-0833, 2021). A site's number counts its element's sites in the structure's order.", "Spin–orbit coupling is left out, which can move the gradients at and beside Sb. In our tests it moved some heavy elements' by next to nothing, and Bi's in Bi₂Se₃ by over half."], "caution": "Some of these results are doubtful; see the notes after them.", "values": {"sites": {"Mg": {"Vzz_1e21_V_per_m2": -0.28, "asymmetry": 0.0, "isotope": "25Mg", "quadrupole_coupling_size_MHz": 1.33, "highest_NQR_line_MHz": 0.399}, "Pd1": {"Vzz_1e21_V_per_m2": -7.96, "asymmetry": 0.66, "isotope": "105Pd", "quadrupole_coupling_size_MHz": 127, "highest_NQR_line_MHz": 35.5}, "Pd2": {"Vzz_1e21_V_per_m2": -6.51, "asymmetry": 0.14, "isotope": "105Pd", "quadrupole_coupling_size_MHz": 104, "highest_NQR_line_MHz": 31.0}, "Sb": {"Vzz_1e21_V_per_m2": 0.7, "asymmetry": 0.0, "Vzz_axis": "along c", "isotope": "121Sb", "quadrupole_coupling_size_MHz": 9.2, "highest_NQR_line_MHz": 2.76}}}, "structure": {"cell": {"a": 5.577, "c": 4.031}, "sites": [["Mg", "1a", 0, 0, 0], ["Pd", "2f", 0, 0.5, 0], ["Pd", "4k", 0.2486, 0.2486, 0.5], ["Sb", "1c", 0.5, 0.5, 0]], "relaxed_in": "r²SCAN", "starting_structure": "a calculated one from the Alexandria database"}, "ground_state": {"method": "r²SCAN", "program": "our DFT code", "energy_above_hull_meV_per_atom": 2, "magnetic_order": "none"}, "notes_on_the_results": {"notes": ["At Sb, a coarser mesh of k-points changes the gradient by 11%.", "By Löwdin's projections, Sb's p orbital along the axis of Vzz holds 1.02 electrons, and the two across it 1.03 each on average. These counts move charge from anions to cations, so they compare only between sites with like neighbours, and to about 0.03 electron. In our tests an imbalance of under 0.2 electron followed the gradient poorly.", "The gradient at Pd1 and Pd2 is what is left of large parts that cancel. In our repeats of gradients over 0.3 × 10²¹ V/m² that passed our other checks, our DFT code's and VASP's sizes differed by over a quarter at 3 of 36 sites of Pd and 12 of 55 of Pt.", "At Mg, Pd1 and Pd2, a coarser mesh of k-points may change the gradient by up to a quarter, or by 0.04 × 10²¹ V/m² where it is small."]}, "run_times": {"this_property": ["Our DFT code, r²SCAN single point with electric field gradients (8 atoms, 3,146 k-points): 15 s on 16 vCPUs (AMD EPYC).", "Our DFT code, r²SCAN single point with electric field gradients (8 atoms, 1,408 k-points): 29 s on 4 vCPUs (AMD EPYC).", "Our DFT code, r²SCAN single point (8 atoms, 686 k-points): 27 s on 4 vCPUs (AMD EPYC).", "Together these used 7.7 vCPU-minutes."]}}